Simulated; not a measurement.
{"formula": "Pd5Sb2", "space_group": "P6_3cm", "property": "optical response and colour of a metal", "method": {"name": "r²SCAN", "program": "dft", "known_error": "In our tests on 21 metals, its reflectance near 633 nm missed the measured one by 4 percentage points in the median, but by 19 to 28 in copper, TiN and AuAl₂, and in an earlier test by 38 in VN."}, "notes": ["The spectrum is that of independent particles, without local fields or spin–orbit coupling. The free electrons' damping isn't calculated, but taken as 0.1 eV. The transitions between bands are smeared by 0.1 eV, and their lifetimes, which would smooth peaks and dips, are left out.", "A reflectance is a flat surface's at normal incidence, and the colour is that of its mirror reflection in daylight. They and ε are means over polarisations. The film is free-standing and has that mean ε, and the sunlight is AM1.5G. The sphere is far smaller than the wavelength, and a value for a range is a mean over photon energy.", "The lowest plasmon is taken as the first energy at which ε₁ rises through zero with an ε₂ under 2, or under 5 if that zero is sharp. The strongest peak of energy loss can lie far higher. Over 8 eV ε₁ often grazes zero, so the plasmon can be many eV wide, and another zero could have counted. Its energy hasn't been tested against measurement."], "structure": {"cell": {"a": 7.663, "c": 14.018}, "sites": [["Pd", "2a", 0, 0, 0], ["Pd", "4b", "1/3", "2/3", 0.1459], ["Pd", "6c", 0.262, 0, 0.1709], ["Pd", "6c", 0.3102, 0, 0.3784], ["Pd", "6c", 0.3703, 0, 0.7691], ["Pd", "6c", 0.372, 0, 0.9794], ["Sb", "2a", 0, 0, 0.2998], ["Sb", "4b", "1/3", "2/3", 0.3461], ["Sb", "6c", 0.3318, 0, 0.573]], "relaxed_in": "r²SCAN", "starting_structure": "a measured one from the Crystallography Open Database"}, "values": {"unscreened_plasma_energy_of_free_electrons_eV": 2.12, "polarisation_of_plasmon_and_onset": "none, as they are those of the mean ε", "lowest_plasmon_eV": 13.02, "interband_onset_eV": null, "reflectance_percent": {"450 nm": 48, "550 nm": 54, "633 nm": 59, "650 nm": 60}, "permittivity_at_633_nm": {"ε1": -5.7, "ε2": 17}, "interband_ε2": {"0.5 eV": 140, "0.75 eV": 60, "1 eV": 41, "1.25 eV": 32, "1.5 eV": 24, "2 eV": 17, "3 eV": 9.3, "5 eV": 6.9}, "plasmonic_quality_−ε1/ε2_at_633_nm": 0.33, "colour_CIELAB": {"L*": 79, "a*": 2, "b*": 7, "C*": 7}, "sunlight_absorbed_by_an_opaque_piece_percent": 39, "daylight_through_a_10_nm_film_percent": 30, "width_of_hyperbolic_range_eV": 0.0, "absorption_of_a_small_sphere_in_water_um2_per_um3": {"400 to 700 nm": 21, "700 to 1350 nm": 4.9}, "mean_interband_ε2_from_800_to_2500_nm": 51}, "ground_state": {"method": "r²SCAN", "program": "dft", "energy_above_hull_meV_per_atom": 2, "magnetic_order": "none"}, "notes_on_the_results": {"notes": ["The free electrons' plasma energy is 2.12 eV (2.1 across c and 2.2 along c). The mean ε₁ first rises through zero at 0.25 eV, but with an ε₂ of 205 that is too damped to count as a plasmon. The lowest zero that is sharp, or has little loss, is the plasmon at 13.02 eV.", "The mean ε₂ of the transitions between bands is already over 1 at 0.3 eV, the lowest energy that is looked at, so no onset is given. A clear window, in which it stays under 1 just above the plasmon, is looked for only where the plasmon lies under 5 eV.", "At 633 nm, depending on the polarisation, it reflects 60% across c and 58% along c, a contrast of 2 points.", "The absorption of a small sphere of it in water has no strong, clear peak between 0.5 and 5 eV, but rises to 63 μm² per μm³ by 5 eV. The sphere's plasmon needs ε₁ near −3.5 and a small ε₂.", "From 4.19 eV to 4.90 eV, ε₁ is negative for one polarisation and positive for another, and that is the widest of several such stretches. But to count as hyperbolic it has to be larger in size than ε₂ in both, and no such range is 0.05 eV wide. Within that stretch it comes nearest at 4.28 eV, where ε is 0.36 + 7.9i across c and −0.55 + 8.6i along c."]}, "run_times": {"this_property": ["r²SCAN single point with independent-particle optics (42 atoms, 108 k-points, 721 bands, k·p interpolation between the k-points): 5.2 min on 16 vCPUs (AMD EPYC)."]}}